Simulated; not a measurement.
{"formula": "CaMgPd6", "space_group": "P4/mmm", "property": "relaxed structure and formation energy", "method": {"name": "r²SCAN", "program": "dft", "known_error": "On alloys and other crystals with few anions or none in our tests, it missed measured formation enthalpies by 0.05 eV per atom and volumes by 1.5% on average. Its competing phases and elements may have used any of our builds. Put on one zero, their energies agreed within 0.13 meV per atom in nine of ten, but about one magnetic run in fifty ended in another state."}, "notes": ["A learned potential took the relaxation's first steps, and DFT finished it. No distortion of lower symmetry was looked for, except any that an order of spins or orbitals brings, so the crystal may be unstable against one.", "The hull is built from a list of measured and predicted phases of these elements, in the same method. Most of those were relaxed by a learned potential and then loosely by DFT, which in a few left the potential's cell as it was.", "In our tests the cohesive energies of 22 transition metals missed by 0.4 eV per atom on average, and a compound carries its elements' errors in proportion.", "The states at the Fermi level are averaged over about 0.1 eV.", "A label such as Pd1 counts that element's sites, in the structure's order.", "The formation energy is relative to fcc Ca, hcp Mg and fcc Pd (ferromagnetic in r²SCAN, unlike the real metal; the moments lower that metal by about 10 meV per Pd atom).", "Our list of phases has no other structure of this formula, so none was compared."], "values": {"formation_energy_eV_per_atom": -0.487, "energy_above_hull_meV_per_atom": 34, "cohesive_energy_eV_per_atom": 4.04, "band_gap_eV": 0.0, "states_at_fermi_level_per_eV_per_atom": 0.84, "unenhanced_sommerfeld_coefficient_mJ_per_K2_per_mol_of_atoms": 1.98, "density_g_per_cm3": 9.04, "volume_Å3_per_atom": 16.14, "magnetic_order": "none", "dimensions_of_bonding": 3, "is_polar": false, "nearest_neighbours_Å": {"Mg–Pd": 2.76, "Pd–Pd": 2.76, "Ca–Pd": 2.84}, "neighbours": {"Ca": "12 Pd (4 at 2.84 and 8 at 2.91 Å) [cuboctahedron]", "Mg": "12 Pd (8 at 2.76 and 4 at 2.84 Å) [cuboctahedron]", "Pd1": "4 Ca at 2.84 Å and 8 Pd at 2.91 Å [cuboctahedron]", "Pd2": "8 Pd at 2.76 Å and 4 Mg at 2.84 Å [cuboctahedron]", "Pd3": "2 Mg at 2.76 Å, 8 Pd (2 at 2.76, 4 at 2.84 and 2 at 2.91 Å) and 2 Ca at 2.91 Å [cuboctahedron]"}, "lowest_mixture_of_other_formulas": [{"formula": "CaPd3", "space_group": "R-3m", "share_of_atoms": 0.5, "formation_energy_eV_per_atom": -0.571, "structure_is_by_analogy": true}, {"formula": "MgPd3", "space_group": "I4/mmm", "share_of_atoms": 0.5, "formation_energy_eV_per_atom": -0.471, "structure_is_from": "the Materials Project"}], "energy_above_that_mixture_meV_per_atom": 34}, "structure": {"cell": {"a": 4.014, "c": 8.014}, "sites": [["Ca", "1a", 0, 0, 0], ["Mg", "1b", 0, 0, 0.5], ["Pd", "1c", 0.5, 0.5, 0], ["Pd", "1d", 0.5, 0.5, 0.5], ["Pd", "4i", 0, 0.5, 0.2637]], "relaxed_in": "r²SCAN", "before_relaxation": {"source": "a calculated one from the Alexandria database", "space_group": "P4/mmm", "cell": {"a": 4.059, "c": 8.07}, "sites": [["Ca", "1a", 0, 0, 0], ["Mg", "1b", 0, 0, 0.5], ["Pd", "1c", 0.5, 0.5, 0], ["Pd", "1d", 0.5, 0.5, 0.5], ["Pd", "4i", 0, 0.5, 0.2636]]}}, "notes_on_the_results": {"notes": ["No lower state came from starting with parallel or opposed spins. The first, coarse run had moments, which died in the relaxation."]}, "run_times": {"relaxation_and_ground_state": ["The learned potential PET-MAD, first guess at the structure, which DFT may not use (8 atoms): 13 s on 4 vCPUs (AMD EPYC).", "r²SCAN single point, 12 runs: from 6 s (8 atoms, 216 k-points, light settings) to 33 s (16 atoms, 144 k-points, spin-polarised, light settings) on 4 vCPUs (AMD EPYC), summing to 2.7 min.", "r²SCAN relaxation, 2 runs (8 atoms, 294 k-points, spin-polarised, 5 steps): 10 to 11 s each on 16 vCPUs (AMD EPYC).", "r²SCAN single point with band energies (8 atoms, 384 k-points, bands at 160 k-points): 18 s on 4 vCPUs (AMD EPYC).", "Together these used 19 vCPU-minutes."]}}